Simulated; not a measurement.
{"formula": "La2Cu2Al", "space_group": "P4/mbm", "property": "electric field gradients and quadrupole couplings", "method": {"name": "r²SCAN", "program": "dft", "known_error": "In our tests on 74 crystals, 83 quadrupole couplings of various elements lay typically 10% from the measured ones, and within 25% four times in five, though small ones can be far off."}, "notes": ["The gradients are for atoms at rest. Vzz is the tensor's principal value of largest size. A coupling is the size of eQVzz/h, for the isotope's tabulated quadrupole moment Q (Stone, IAEA, INDC(NDS)-0833, 2021)."], "caution": "Some of these results are doubtful; see the notes after them.", "structure": {"cell": {"a": 7.627, "c": 3.989}, "sites": [["La", "4g", 0.1834, 0.6834, 0], ["Cu", "4h", 0.3827, 0.8827, 0.5], ["Al", "2b", 0, 0, 0.5]], "relaxed_in": "r²SCAN", "starting_structure": "a calculated one from the Alexandria database"}, "values": {"sites": {"La": {"Vzz_1e21_V_per_m2": 4.42, "asymmetry": 0.47, "isotope": "139La", "quadrupole_coupling_size_MHz": 22.0, "highest_NQR_line_MHz": 4.61}, "Cu": {"Vzz_1e21_V_per_m2": 6.65, "asymmetry": 0.16, "Vzz_axis": "along c", "isotope": "63Cu", "quadrupole_coupling_size_MHz": 35.4, "highest_NQR_line_MHz": 17.8}, "Al": {"Vzz_1e21_V_per_m2": 1.25, "asymmetry": 0.0, "isotope": "27Al", "quadrupole_coupling_size_MHz": 4.44, "highest_NQR_line_MHz": 1.33}}}, "ground_state": {"method": "r²SCAN", "program": "dft", "energy_above_hull_meV_per_atom": 45, "magnetic_order": "none"}, "notes_on_the_results": {"notes": ["By Löwdin's projections, Cu's d orbitals hold 9.69 electrons, and dxy + dx²−y² − (dxz + dyz)/2 − dz² is +0.02, with z along the axis of Vzz. These counts move charge from anions to cations, so they compare only between sites with like neighbours, and to about 0.03 electron. A positive imbalance makes Vzz more positive, but uneven p orbitals, which aren't counted, often outweigh it.", "At La and Al, a coarser mesh of k-points may change the gradient by up to a quarter, or by 0.04 × 10²¹ V/m² where it is small.", "The remaining notes are on the crystal's structure and ground state.", "Another structure of this formula, one from Alexandria in space group Immm, lies 36 meV per atom below the crystal."]}, "run_times": {"this_property": ["r²SCAN single point with electric field gradients (10 atoms, 1,664 k-points): 19 s on 16 vCPUs (AMD EPYC).", "r²SCAN single point with electric field gradients (10 atoms, 784 k-points): 40 s on 4 vCPUs (Intel Xeon).", "r²SCAN single point (10 atoms, 400 k-points): 38 s on 4 vCPUs (Intel Xeon).", "Together these used 10 vCPU-minutes."]}}